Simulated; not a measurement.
{"formula": "Ba4SrAu3", "space_group": "Cc", "property": "relaxed structure and formation energy", "method": {"name": "r²SCAN", "program": "dft", "known_error": "On alloys and other crystals with few anions or none in our tests, it missed measured formation enthalpies by 0.05 eV per atom and volumes by 1.5% on average. Its competing phases and elements may have used any of our builds. Put on one zero, their energies agreed within 0.13 meV per atom in nine of ten, but about one magnetic run in fifty ended in another state."}, "notes": ["A learned potential took the relaxation's first steps, and DFT finished it. No distortion of lower symmetry was looked for, except any that an order of spins or orbitals brings, so the crystal may be unstable against one.", "The values with spin–orbit coupling rest on a further run, with no atom moved. All the others leave it out.", "The hull is built from a list of measured and predicted phases of these elements, in the same method. Most of those were relaxed by a learned potential and then loosely by DFT, which in a few left the potential's cell as it was.", "In our tests the cohesive energies of 22 transition metals missed by 0.4 eV per atom on average, and a compound carries its elements' errors in proportion.", "The states at the Fermi level are averaged over about 0.1 eV.", "A label such as Ba1 counts that element's sites, in the structure's order.", "The formation energy is relative to bcc Ba, fcc Sr (ferromagnetic in r²SCAN, unlike the real metal; the moments lower that metal by about 8 meV per Sr atom) and fcc Au.", "Our list of phases has no other structure of this formula, so none was compared."], "structure": {"cell": {"a": 15.801, "b": 8.164, "c": 12.015, "beta": 112.52}, "sites": [["Ba", "4a", 0, 0.1612, 0], ["Ba", "4a", 0.0933, 0.3248, 0.7013], ["Ba", "4a", 0.1884, 0.164, 0.4066], ["Ba", "4a", 0.2905, 0.3322, 0.102], ["Sr", "4a", 0.3987, 0.1687, 0.8016], ["Au", "4a", 0.0896, 0.4994, 0.449], ["Au", "4a", 0.2057, 0.002, 0.6642], ["Au", "4a", 0.486, 0.4916, 0.7462]], "relaxed_in": "r²SCAN", "before_relaxation": {"source": "a calculated one from the Alexandria database", "space_group": "Cc", "cell": {"a": 15.831, "b": 8.237, "c": 12.108, "beta": 112.48}, "sites": [["Ba", "4a", 0, 0.1608, 0], ["Ba", "4a", 0.0931, 0.3262, 0.7015], ["Ba", "4a", 0.1904, 0.1641, 0.4079], ["Ba", "4a", 0.2906, 0.3311, 0.1007], ["Sr", "4a", 0.399, 0.1708, 0.8031], ["Au", "4a", 0.0895, 0.4985, 0.449], ["Au", "4a", 0.2068, 0.003, 0.6655], ["Au", "4a", 0.4864, 0.4912, 0.7466]]}}, "values": {"formation_energy_eV_per_atom": -0.616, "energy_above_hull_meV_per_atom": 16, "cohesive_energy_eV_per_atom": 3.14, "band_gap_eV": 0.0, "states_at_fermi_level_per_eV_per_atom": 0.65, "unenhanced_sommerfeld_coefficient_mJ_per_K2_per_mol_of_atoms": 1.53, "density_g_per_cm3": 5.7, "volume_Å3_per_atom": 44.74, "magnetic_order": "none", "formation_energy_with_spin_orbit_eV_per_atom": -0.612, "band_gap_with_spin_orbit_eV": 0.0, "states_at_fermi_level_with_spin_orbit_per_eV_per_atom": 0.66, "dimensions_of_bonding": 3, "is_polar": true, "nearest_neighbours_Å": {"Sr–Au": 3.16, "Ba–Au": 3.24}, "neighbours": {"Ba1 and Ba3": "4 Au at 3.27 to 3.36 Å", "Ba2": "4 Au at 3.30 to 3.36 Å", "Ba4": "3 Au (1 at 3.24, 1 at 3.25 and 1 at 3.30 Å)", "Sr": "3 Au (2 at 3.16 and 1 at 3.17 Å)", "Au1, Au2 and Au3": "1 Sr at 3.16 to 3.17 Å and 5 Ba at 3.24 to 3.36 Å"}, "shortest_distances_of_other_pairs_Å": {"Au–Au": 3.96}, "lowest_mixture_of_other_formulas": [{"formula": "Ba2Au", "space_group": "Fd-3m", "share_of_atoms": 0.625, "formation_energy_eV_per_atom": -0.562, "structure_is_from": "Alexandria"}, {"formula": "Ba2Sr3Au4", "space_group": "P2_1/c", "share_of_atoms": 0.375, "formation_energy_eV_per_atom": -0.75, "structure_is_from": "Alexandria"}], "energy_above_that_mixture_meV_per_atom": 16}, "notes_on_the_results": {"notes": ["The relaxed crystal is itself among the listed phases, one from Alexandria.", "No lower state came from starting with parallel spins."]}, "run_times": {"relaxation_and_ground_state": ["The learned potential PET-MAD, first guess at the structure, which DFT may not use (16 atoms): 24 s on 4 vCPUs (Intel Xeon).", "r²SCAN single point (16 atoms, 15 k-points, spin-polarised): 91 s on 4 vCPUs (AMD EPYC).", "r²SCAN single point, 3 runs (16 atoms, 60 k-points, light settings): from 13 s to 41 s (spin-polarised) on 16 vCPUs (AMD EPYC), summing to 88 s.", "r²SCAN relaxation, 2 runs (16 atoms): 38 s (144 k-points, 2 steps) and 41 s (60 k-points, 5 steps) on 16 vCPUs (AMD EPYC).", "r²SCAN single point with band energies (16 atoms, 72 k-points, bands at 113 k-points): 60 s on 16 vCPUs (AMD EPYC).", "r²SCAN single point with density of states (16 atoms, 30 k-points, 240-point k-mesh for the density of states): 28 s on 16 vCPUs (AMD EPYC).", "r²SCAN+SOC single point with density of states (16 atoms, 30 k-points, 240-point k-mesh for the density of states): 2.0 min on 16 vCPUs (AMD EPYC).", "Together these used 1.8 vCPU-hours."]}}